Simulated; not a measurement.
{"formula": "Rb4ScSbCl12", "space_group": "P4/mmm", "property": "electric field gradients and quadrupole couplings", "method": {"name": "r²SCAN+rVV10", "program": "dft", "known_error": "In our tests on 74 crystals, 83 quadrupole couplings of various elements lay typically 10% from the measured ones, and within 25% four times in five, though small ones can be far off."}, "notes": ["The gradients are for atoms at rest. Vzz is the tensor's principal value of largest size. A coupling is the size of eQVzz/h, for the isotope's tabulated quadrupole moment Q (Stone, IAEA, INDC(NDS)-0833, 2021). A site's number counts its element's sites in the structure's order.", "Spin–orbit coupling is left out, which can move the gradients at and beside Sb. In our tests it moved some heavy elements' by next to nothing, and Bi's in Bi₂Se₃ by over half.", "The remaining notes are on the crystal's structure and ground state.", "The gap of a halide in r²SCAN+rVV10 is typically 25 to 35% too narrow, by our tests."], "values": {"sites": {"Rb": {"Vzz_1e21_V_per_m2": -1.38, "asymmetry": 0.24, "isotope": "87Rb", "quadrupole_coupling_size_MHz": 4.44, "highest_NQR_line_MHz": 2.24}, "Sc": {"Vzz_1e21_V_per_m2": 0.41, "asymmetry": 0.0, "isotope": "45Sc", "quadrupole_coupling_size_MHz": 2.2, "highest_NQR_line_MHz": 0.472}, "Sb": {"Vzz_1e21_V_per_m2": -1.09, "asymmetry": 0.0, "isotope": "121Sb", "quadrupole_coupling_size_MHz": 14.3, "highest_NQR_line_MHz": 4.29}, "Cl1": {"Vzz_1e21_V_per_m2": 4.0, "asymmetry": 0.0, "Vzz_axis": "along c (towards a neighbouring Sc)", "isotope": "35Cl", "quadrupole_coupling_size_MHz": 7.89, "highest_NQR_line_MHz": 3.95}, "Cl2": {"Vzz_1e21_V_per_m2": 23.7, "asymmetry": 0.0, "Vzz_axis": "along c (towards a neighbouring Sb)", "isotope": "35Cl", "quadrupole_coupling_size_MHz": 46.8, "highest_NQR_line_MHz": 23.4}, "Cl3": {"Vzz_1e21_V_per_m2": 3.32, "asymmetry": 0.07, "Vzz_axis": "at right angles to c (towards a neighbouring Sc)", "isotope": "35Cl", "quadrupole_coupling_size_MHz": 6.56, "highest_NQR_line_MHz": 3.28}, "Cl4": {"Vzz_1e21_V_per_m2": 23.2, "asymmetry": 0.03, "Vzz_axis": "at right angles to c (towards a neighbouring Sb)", "isotope": "35Cl", "quadrupole_coupling_size_MHz": 45.9, "highest_NQR_line_MHz": 22.9}}}, "structure": {"cell": {"a": 7.112, "c": 9.903}, "sites": [["Rb", "4i", 0, 0.5, 0.2247], ["Sc", "1a", 0, 0, 0], ["Sb", "1d", 0.5, 0.5, 0.5], ["Cl", "2g", 0, 0, 0.252], ["Cl", "2h", 0.5, 0.5, 0.259], ["Cl", "4j", 0.2466, 0.2466, 0], ["Cl", "4k", 0.262, 0.262, 0.5]], "relaxed_in": "r²SCAN+rVV10", "starting_structure": "a guess, made by putting other elements into another crystal's structure, and relaxing or resizing it with learned potentials"}, "ground_state": {"method": "r²SCAN+rVV10", "program": "dft", "energy_above_hull_meV_per_atom": 0, "magnetic_order": "none"}, "notes_on_the_results": {"notes": ["By Löwdin's projections, Cl1's p orbital along the axis of Vzz holds 1.82 electrons, and the two across it 1.91 each on average; Cl2's p orbital along the axis of Vzz holds 1.51 electrons, and the two across it 1.94 each on average; Cl4's p orbital along the axis of Vzz holds 1.52 electrons, and the two across it 1.94 each on average. These counts move charge from anions to cations, so they compare only between sites with like neighbours, and to about 0.03 electron. In our tests such counts followed large changes of a gradient, but not always those of about 10%."]}, "run_times": {"this_property": ["r²SCAN+rVV10 single point with electric field gradients (18 atoms, 72 k-points): 48 s on 4 vCPUs (Intel Xeon).", "r²SCAN+rVV10 single point (18 atoms, 72 k-points): 61 s on 4 vCPUs (Intel Xeon).", "Together these used 7.3 vCPU-minutes."]}}